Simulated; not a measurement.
{"material": "amorphous MgAl₂O₄", "defect": "interstitial C", "method": "These results are calculated by density functional theory, in the hybrid HSE06 unless a key names another functional. The film is modelled by 6 periodic cells, with no surface, which were chosen from 8 for a low energy and a wide gap. First the learned potential PET-MAD-S 1.6 quenched them from the melt at about 60 K/ps, with springs to keep hot anions from pairing. r²SCAN then aged each by keeping whichever of over 100 local disturbances lowered it, and r²SCAN+rVV10 relaxed it to zero stress. Plain r²SCAN then relaxed its atoms once more. Each site is a random hollow of a cell. The film only relaxes about the defect, and isn't melted or annealed with it, so an impurity that was there during growth may be bonded otherwise. The search can move the defect by a bond or more, and to another place at each charge. Our plane-wave PAW DFT code relaxed each charge at fixed volume and spin, first in r²SCAN (500 eV) from distorted starts and from the neighbouring charges' structures, and then in HSE06 (450 eV) from the best of those, at the k-point (¼, ¼, ¼), with Γ too for the band edges. Spin–orbit coupling and zero-point motion are left out. Charged cells have Kumagai and Oba's correction, and vertical levels that of Gake et al., both in our own code, with the film's dielectric constants from perturbation theory in r²SCAN, at Γ in one to three of its cells.", "known_error": "In our tests, mostly on vacancies, H and main-group guests in oxides and nitrides, a site's thermodynamic level in HSE06 moved by 0.05 eV in VASP at the same structures (root mean square), by 0.2 in a cell four times as large, and by 0.2 with 60% more starts, which moved a mean of six sites by 0.1. Most hardly moved, and a few by 1 eV or more. Those starts moved HSE06's vertical levels by 0.4 eV, and formation energies in both HSE06 and r²SCAN by 0.2, apart from two sites in Si₃N₄. Where we compared them, HSE06's gaps of such cells lay from about 1.5 eV under measured ones (SiO₂ and AlN) to about 1 over (Nb₂O₅), so whether a level near an edge is in a real film's gap isn't settled.", "check_against_measurements": "In HSE06, eleven vertical levels in amorphous oxides were 0.9 eV from measured absorption, photoemission and detrapping energies (root mean square), which misses our bar of 0.6, though an absorption also has the attraction that these leave out. The error in a change was 1.2 eV, against 2.1 for predicting none. HSE06's thermodynamic levels in two silicate glasses failed against redox potentials in melts: under 80% of pairs were in order, and changes were worse than predicting none. A melt compensates each charge and these cells don't, and the errors follow the defect's charge, by about 1 eV for each unit.", "definitions": "A level is the Fermi level at which two relaxed charges are equal in energy, whatever barrier lies between them. A vertical level keeps the atoms of its first charge, and has no attraction between electron and hole. Each method's edges are its own highest filled and lowest empty levels of the same cell with nothing added. They can be tail states, and they and the film's own traps can lie on the miscoordinated atoms that a fast quench leaves. U is the level at which a charge gains an electron less that at which it loses one. It is given only at sites where every carrier is on or beside the defect, and the spin on the C changes in both steps with no bond between anions made or broken, so its mean needn't be the difference of the mean levels. A carrier counts as spread if under about half of it lies in a sphere of 15 atoms' volume. So small a cell can't hold a shallow, hydrogen-like state. A state with no unpaired electron is spin-restricted. Each method has its own state of each charge, which is the lowest that it found, except that one with a spread carrier has to be 0.7 eV lower to count, and one with a carrier trapped elsewhere 0.5 eV. Charges that weren't tried can be lower, as the film itself can trap further carriers. A bond is any contact within 0.45 Å of the covalent radii's sum that no third atom bridges at over 80°. Formation energies have the Fermi level at the method's own valence edge, and exchange atoms with graphite. They leave out what the glass itself gained, where undoing the defect shows a gain. If the C held all the change, its formal valence would be the charge. An atom's spin or share is that in its Voronoi cell.", "charges_tried": ["+3", "+2", "+1", "0", "−1", "−2", "−3"], "charges_left_out_as_too_large_for_the_cell": ["+4", "−4"], "site": "3 of 6", "place_angstrom": [8.53, 7.84, 0.23], "the_host_cells_atoms_by_number_of_bonds_in_r2scan": {"Al": {"4": 21, "5": 7, "6": 2}, "Mg": {"4": 1, "5": 12, "6": 2}, "O": {"2": 1, "3": 33, "4": 24, "5": 2}}, "structure_before_relaxing_made_from_the_r2scan_host": {"lattice_angstrom": [[10.257, -0.256, -0.118], [-0.259, 10.876, 0.151], [-0.118, 0.155, 10.275]], "positions_angstrom": {"Al1": [0.08, 9.85, 8.34], "Al2": [6.68, 8.64, 2.42], "Al3": [3.93, 1.21, 4.32], "Al4": [9.48, 2.02, 6.4], "Al5": [6.28, 7.71, 5.24], "Al6": [9.36, 8.42, 5.81], "Al7": [4.27, 3.64, 5.58], "Al8": [3.64, 8.59, 7.14], "Al9": [1.14, 7.04, 7.9], "Al10": [1.78, 1.08, 2.44], "Al11": [5.8, 4.53, 0.41], "Al12": [5.27, 0.43, 6.73], "Al13": [1.16, 3.9, 8.46], "Al14": [3.77, 10.62, 1.13], "Al15": [3.07, 3.81, 2.87], "Al16": [6.64, 5.72, 3.09], "Al17": [9.56, 0.28, 4.12], "Al18": [2.87, 5.58, 10.23], "Al19": [6.79, 10.56, 4.98], "Al20": [8.69, 4.76, 9.25], "Al21": [5.14, 2.03, 1.68], "Al22": [5.71, 8.4, 9.66], "Al23": [9.44, 7.4, 2.66], "Al24": [7.99, 2.78, 1.18], "Al25": [7.28, 2.84, 4.12], "Al26": [9.57, 4.56, 3.01], "Al27": [2.18, 1.19, 9.65], "Al28": [8.18, 6.97, 7.84], "Al29": [7.14, -0.04, 0.46], "Al30": [7.73, 10.25, 8.13], "Mg31": [1.93, 0.37, 6.34], "Mg32": [3.72, 7.47, 2.18], "Mg33": [9.62, 1.3, 9.29], "Mg34": [0.47, 7.15, 0.47], "Mg35": [3.81, 6.49, 5.07], "Mg36": [9.17, 4.87, 5.99], "Mg37": [2.66, 8.81, 10.04], "Mg38": [5.04, 6.29, 7.92], "Mg39": [1.63, 9.12, 3.28], "Mg40": [6.68, 3.42, 6.85], "Mg41": [9.62, 10.1, 1.17], "Mg42": [0.87, 3.24, 1.13], "Mg43": [4.36, 3.18, 8.61], "Mg44": [1.13, 6.76, 5.01], "Mg45": [1.37, 3.26, 5.03], "O46": [3.25, 1.27, 1.29], "O47": [4.48, 5.37, 9.58], "O48": [2.63, 7.43, 3.85], "O49": [1.04, 8.44, 9.01], "O50": [4.62, 4.54, 7.04], "O51": [3.19, 4.61, 4.5], "O52": [8.31, 3.09, 5.68], "O53": [8.67, 1.04, 7.57], "O54": [1.17, 0.63, 8.26], "O55": [7.57, 4.23, 0.18], "O56": [0.3, 1.49, 5.36], "O57": [2.46, 2.87, 9.02], "O58": [6.73, 2.59, 2.36], "O59": [9.47, 3.14, 2.0], "O60": [7.78, 7.21, 5.97], "O61": [6.44, 10.02, 9.43], "O62": [7.67, 7.18, 2.67], "O63": [0.44, 3.57, 6.93], "O64": [4.27, 2.52, 3.14], "O65": [5.5, 8.2, 1.16], "O66": [8.5, 9.8, 5.03], "O67": [2.54, 6.92, 0.66], "O68": [5.88, 3.38, 5.03], "O69": [8.71, 8.76, 7.62], "O70": [2.98, 9.26, 1.77], "O71": [1.73, 5.55, 8.79], "O72": [5.24, 2.89, 0.17], "O73": [3.17, 2.18, 5.63], "O74": [6.64, 7.19, 8.77], "O75": [5.64, 0.32, 1.32], "O76": [7.9, 4.92, 7.66], "O77": [9.32, 6.39, 9.23], "O78": [0.14, 8.65, 1.71], "O79": [5.43, 0.59, 4.91], "O80": [5.48, 1.95, 7.55], "O81": [5.45, 5.27, 1.91], "O82": [2.43, 11.02, 3.89], "O83": [-0.14, 8.08, 4.34], "O84": [3.36, -0.14, 9.6], "O85": [0.92, 1.26, 0.61], "O86": [2.45, 7.29, 6.71], "O87": [10.0, 3.5, 9.45], "O88": [0.29, 0.18, 2.87], "O89": [7.74, 9.83, 1.75], "O90": [5.58, 6.46, 4.23], "O91": [3.52, 10.31, 6.87], "O92": [0.55, 9.61, 6.58], "O93": [10.09, 6.56, 6.64], "O94": [2.58, 4.32, 1.26], "O95": [8.13, 1.36, 0.19], "O96": [7.96, 1.1, 4.1], "O97": [-0.27, 6.12, 2.09], "O98": [4.14, 8.21, 8.82], "O99": [6.49, 10.28, 6.78], "O100": [9.13, 10.2, 9.5], "O101": [7.89, 4.6, 3.61], "O102": [4.93, 7.65, 6.36], "O103": [0.27, 4.95, 4.59], "O104": [1.63, 2.76, 3.06], "O105": [6.18, 9.08, 4.08], "C106": [8.53, 7.84, 0.23]}}, "gap_in_hse06_ev": 5.14, "gap_in_r2scan_ev": 4.09, "levels": [{"charges": "+3/+2", "above_valence_edge_in_hse06_ev": 1.11, "below_conduction_edge_in_hse06_ev": 4.02, "above_valence_edge_in_r2scan_ev": 0.4}, {"charges": "+2/+1", "above_valence_edge_in_hse06_ev": 3.9, "below_conduction_edge_in_hse06_ev": 1.24, "above_valence_edge_in_r2scan_ev": 2.86}, {"charges": "+1/0", "above_valence_edge_in_hse06_ev": 2.52, "below_conduction_edge_in_hse06_ev": 2.62, "above_valence_edge_in_r2scan_ev": 1.8}, {"charges": "0/−1", "above_valence_edge_in_hse06_ev": 3.33, "below_conduction_edge_in_hse06_ev": 1.81, "above_valence_edge_in_r2scan_ev": 2.39}, {"charges": "−1/−2", "above_valence_edge_in_hse06_ev": 4.05, "below_conduction_edge_in_hse06_ev": 1.09, "above_valence_edge_in_r2scan_ev": 3.17}, {"charges": "−2/−3", "above_valence_edge_in_hse06_ev": 4.79, "below_conduction_edge_in_hse06_ev": 0.34, "above_valence_edge_in_r2scan_ev": 3.8}, {"charges": "+2/0", "above_valence_edge_in_hse06_ev": 3.21, "below_conduction_edge_in_hse06_ev": 1.93, "above_valence_edge_in_r2scan_ev": 2.33}], "vertical_levels": [{"from_charge": "+3", "to_charge": "+2", "above_valence_edge_in_hse06_ev": 3.97, "below_conduction_edge_in_hse06_ev": 1.17}, {"from_charge": "+2", "to_charge": "+3", "above_valence_edge_in_hse06_ev": -1.11, "below_conduction_edge_in_hse06_ev": 6.24, "notes_on_hse06": ["Here it lies within the valence band."]}, {"from_charge": "+1", "to_charge": "+2", "above_valence_edge_in_hse06_ev": -0.24, "below_conduction_edge_in_hse06_ev": 5.38, "notes_on_hse06": ["Here it lies within the valence band."]}, {"from_charge": "+1", "to_charge": "0", "above_valence_edge_in_hse06_ev": 4.86, "below_conduction_edge_in_hse06_ev": 0.28}, {"from_charge": "0", "to_charge": "+1", "above_valence_edge_in_hse06_ev": 0.25, "below_conduction_edge_in_hse06_ev": 4.89}, {"from_charge": "0", "to_charge": "−1", "above_valence_edge_in_hse06_ev": 4.94, "below_conduction_edge_in_hse06_ev": 0.19}, {"from_charge": "−1", "to_charge": "0", "above_valence_edge_in_hse06_ev": 1.8, "below_conduction_edge_in_hse06_ev": 3.34}, {"from_charge": "−1", "to_charge": "−2", "above_valence_edge_in_hse06_ev": 6.42, "below_conduction_edge_in_hse06_ev": -1.28, "notes_on_hse06": ["Here it lies within the conduction band."]}, {"from_charge": "−2", "to_charge": "−1", "above_valence_edge_in_hse06_ev": 2.39, "below_conduction_edge_in_hse06_ev": 2.75}, {"from_charge": "−3", "to_charge": "−2", "above_valence_edge_in_hse06_ev": 1.49, "below_conduction_edge_in_hse06_ev": 3.64}], "u_by_charge_in_hse06_ev": {"+2": 2.79, "+1": -1.39, "0": 0.81, "−1": 0.72, "−2": 0.74}, "states_in_hse06": [{"charge": "+3", "unpaired_electrons": 1, "carriers": "on or beside the defect", "lowest_of_the_charges_tried_at_fermi_levels": "below 1.11 eV", "formation_energy_in_r2scan_ev": -0.08, "correction_included_in_hse06_ev": 2.19, "bonds_of_the_added_C": "O at 1.22, O at 1.27 Å", "atoms_with_most_spin": [{"atom": "C106", "spin": 0.62}, {"atom": "O100", "spin": 0.12, "from_the_added_atom_angstrom": 1.2, "bonds": "C at 1.22, Mg at 2.14, Al at 2.24 Å"}], "other_minima": [{"uncorrected_energy_over_this_in_hse06_ev": 0.23, "unpaired_electrons": 1}], "unpaired_electrons_tried_in_either_method": [1], "starts": {"HSE06": 2, "r²SCAN": 19}, "largest_force_ev_per_angstrom": 0.012, "relaxed_positions_of_atoms_that_moved_over_0.15_angstrom": {"Al1": [0.23, 9.8, 8.14], "Al6": [9.29, 8.25, 5.78], "Al17": [10.31, -0.28, 4.73], "Al30": [7.64, 10.21, 7.9], "Mg31": [2.18, 0.68, 6.63], "Mg33": [9.69, 1.21, 9.47], "Mg34": [0.49, 6.92, 0.42], "Mg39": [2.05, 9.23, 3.52], "Mg41": [8.74, 11.44, 2.5], "O49": [1.12, 8.44, 8.83], "O52": [8.27, 2.95, 5.73], "O53": [8.81, 0.87, 7.72], "O54": [1.14, 0.54, 8.4], "O56": [0.47, 1.49, 5.6], "O61": [6.62, 9.98, 9.38], "O69": [8.82, 8.85, 7.72], "O78": [-0.3, 8.56, 1.38], "O82": [2.57, 11.08, 3.87], "O85": [0.95, 1.35, 0.74], "O88": [0.42, 0.1, 3.14], "O92": [0.56, 9.79, 6.31], "O95": [8.22, 1.28, 0.42], "O96": [7.95, 1.09, 3.93], "O100": [9.45, 9.97, 9.96], "C106": [9.62, 9.46, 0.85]}}, {"charge": "+2", "unpaired_electrons": 0, "carriers": "on or beside the defect", "lowest_of_the_charges_tried_at_fermi_levels": "above 1.11 eV and below 3.21 eV", "formation_energy_in_r2scan_ev": 0.32, "correction_included_in_hse06_ev": 0.98, "bonds_of_the_added_C": "O at 1.28, O at 1.30, Mg at 2.11 Å", "other_minima": [{"uncorrected_energy_over_this_in_hse06_ev": 0.36, "unpaired_electrons": 0}], "unpaired_electrons_tried_in_either_method": [0, 2], "starts": {"HSE06": 2, "r²SCAN": 36}, "largest_force_ev_per_angstrom": 0.024, "relaxed_positions_of_atoms_that_moved_over_0.15_angstrom": {"Al1": [0.23, 9.78, 8.25], "Al9": [1.21, 6.96, 7.78], "Al17": [9.56, 0.31, 4.28], "Al30": [7.58, 10.24, 7.9], "Mg34": [0.56, 6.79, 0.37], "Mg39": [1.84, 9.21, 3.58], "Mg41": [9.32, 10.7, 1.46], "O49": [1.27, 8.41, 8.72], "O54": [1.04, 0.63, 8.33], "O60": [7.82, 7.36, 6.05], "O69": [8.77, 8.9, 7.81], "O70": [2.83, 9.28, 1.82], "O78": [-0.36, 9.01, 1.86], "O86": [2.5, 7.19, 6.6], "O88": [0.28, 0.34, 3.02], "O89": [7.57, 9.9, 1.8], "O95": [8.25, 1.22, 0.29], "O99": [6.37, 10.23, 6.67], "O100": [9.82, 9.7, 10.03], "C106": [10.18, 8.53, 0.49]}}, {"charge": "+1", "unpaired_electrons": 1, "carriers": "on or beside the defect", "formation_energy_in_r2scan_ev": 3.19, "correction_included_in_hse06_ev": 0.31, "bonds_of_the_added_C": "O at 1.21, Al at 2.06, Mg at 2.42 Å", "atoms_with_most_spin": [{"atom": "C106", "spin": 0.58}, {"atom": "O74", "spin": 0.2, "from_the_added_atom_angstrom": 1.2, "bonds": "C at 1.21, Al at 1.85 Å"}], "unpaired_electrons_tried_in_either_method": [1], "starts": {"HSE06": 2, "r²SCAN": 28}, "largest_force_ev_per_angstrom": 0.013, "relaxed_positions_of_atoms_that_moved_over_0.15_angstrom": {"Al22": [5.41, 8.73, 9.9], "Al28": [8.52, 6.78, 7.55], "Mg32": [3.53, 7.59, 2.23], "Mg36": [9.31, 4.68, 5.96], "Mg37": [2.52, 8.85, 10.08], "Mg38": [4.58, 6.26, 7.86], "Mg39": [1.47, 9.18, 3.35], "O65": [5.24, 8.47, 1.35], "O70": [2.73, 9.34, 1.8], "O74": [6.73, 7.45, 9.72], "O76": [8.05, 4.83, 7.58], "O77": [9.46, 6.28, 9.14], "O86": [2.53, 7.23, 6.84], "C106": [6.88, 6.8, -1.66]}}, {"charge": "0", "unpaired_electrons": 0, "carriers": "on or beside the defect", "lowest_of_the_charges_tried_at_fermi_levels": "above 3.21 eV and below 3.33 eV", "formation_energy_in_r2scan_ev": 4.99, "bonds_of_the_added_C": "O at 1.28, Al at 2.01, Al at 2.02 Å", "other_minima": [{"uncorrected_energy_over_this_in_hse06_ev": 0.54, "unpaired_electrons": 2}, {"uncorrected_energy_over_this_in_hse06_ev": 0.62, "unpaired_electrons": 2}], "unpaired_electrons_tried_in_either_method": [0, 2], "starts": {"HSE06": 5, "r²SCAN": 45}, "largest_force_ev_per_angstrom": 0.04, "relaxed_positions_of_atoms_that_moved_over_0.15_angstrom": {"Al2": [6.79, 8.71, 2.55], "Al3": [4.01, 1.44, 4.5], "Al7": [4.29, 3.89, 5.56], "Al8": [3.58, 8.56, 7.0], "Al10": [1.95, 0.86, 2.56], "Al14": [3.66, 10.55, 1.28], "Al22": [5.81, 8.38, 9.4], "Al28": [8.25, 6.9, 7.7], "Mg32": [2.18, 8.09, 2.18], "Mg34": [0.31, 7.14, 0.35], "Mg35": [3.86, 6.67, 4.64], "Mg37": [2.76, 8.74, 9.77], "Mg39": [1.41, 9.52, 4.29], "Mg42": [0.91, 3.1, 1.19], "O47": [4.44, 5.51, 9.61], "O48": [2.4, 7.72, 4.01], "O51": [3.25, 4.78, 4.38], "O65": [4.24, 8.66, 1.21], "O67": [2.32, 7.02, 0.59], "O70": [2.33, 10.01, 2.28], "O73": [3.2, 2.48, 5.73], "O74": [6.68, 7.16, 8.53], "O81": [5.63, 5.4, 1.81], "O82": [2.38, 11.27, 4.42], "O84": [3.23, -0.25, 9.75], "O92": [0.62, 9.65, 6.36], "O98": [4.2, 8.18, 8.63], "O102": [4.83, 7.64, 6.19], "C106": [5.47, 8.3, 1.09]}}, {"charge": "−1", "unpaired_electrons": 1, "carriers": "on or beside the defect", "lowest_of_the_charges_tried_at_fermi_levels": "above 3.33 eV and below 4.05 eV", "formation_energy_in_r2scan_ev": 7.38, "correction_included_in_hse06_ev": 0.1, "bonds_of_the_added_C": "O at 1.40, Al at 1.93, Al at 1.96 Å", "atoms_with_most_spin": [{"atom": "C106", "spin": 0.73}], "other_minima": [{"uncorrected_energy_over_this_in_hse06_ev": 0.09, "unpaired_electrons": 1}], "unpaired_electrons_tried_in_either_method": [1, 3], "starts": {"HSE06": 2, "r²SCAN": 39}, "largest_force_ev_per_angstrom": 0.024, "relaxed_positions_of_atoms_that_moved_over_0.15_angstrom": {"Al3": [4.01, 1.43, 4.49], "Al7": [4.29, 3.88, 5.56], "Al10": [1.95, 0.88, 2.55], "Al14": [3.66, 10.51, 1.27], "Al22": [5.79, 8.41, 9.48], "Mg32": [2.41, 8.08, 2.16], "Mg34": [0.32, 7.15, 0.36], "Mg35": [3.84, 6.68, 4.72], "Mg37": [2.79, 8.74, 9.81], "Mg39": [1.38, 9.51, 4.18], "O48": [2.41, 7.72, 4.01], "O51": [3.24, 4.77, 4.39], "O65": [4.12, 8.72, 1.27], "O67": [2.3, 6.99, 0.58], "O70": [2.26, 10.03, 2.27], "O73": [3.2, 2.47, 5.73], "O74": [6.68, 7.21, 8.57], "O82": [2.38, 11.27, 4.42], "O84": [3.22, -0.22, 9.72], "O92": [0.63, 9.64, 6.35], "O98": [4.2, 8.17, 8.64], "O102": [4.86, 7.67, 6.21], "C106": [5.45, 8.3, 1.11]}}, {"charge": "−2", "unpaired_electrons": 0, "carriers": "on or beside the defect", "lowest_of_the_charges_tried_at_fermi_levels": "above 4.05 eV and below 4.79 eV", "formation_energy_in_r2scan_ev": 10.55, "correction_included_in_hse06_ev": 0.62, "bonds_of_the_added_C": "O at 1.58, Al at 1.96, Al at 1.97, Mg at 2.18 Å", "other_minima": [{"uncorrected_energy_over_this_in_hse06_ev": 1.04, "unpaired_electrons": 0}], "unpaired_electrons_tried_in_either_method": [0, 2], "starts": {"HSE06": 2, "r²SCAN": 39}, "largest_force_ev_per_angstrom": 0.035, "relaxed_positions_of_atoms_that_moved_over_0.15_angstrom": {"Al11": [5.71, 4.65, 0.56], "Al15": [3.35, 3.87, 2.76], "Al16": [6.49, 5.75, 2.88], "O58": [6.78, 2.45, 2.37], "O62": [7.78, 7.27, 3.09], "O64": [4.27, 2.34, 3.12], "O65": [4.94, 4.72, 2.24], "O74": [6.62, 7.17, 8.6], "O81": [6.5, 6.23, 1.12], "O83": [0.0, 8.16, 4.39], "O101": [7.74, 4.57, 3.47], "C106": [5.65, 7.55, 1.23]}}, {"charge": "−3", "unpaired_electrons": 1, "carriers": "on or beside the defect", "lowest_of_the_charges_tried_at_fermi_levels": "above 4.79 eV", "formation_energy_in_r2scan_ev": 14.35, "correction_included_in_hse06_ev": 1.43, "bonds_of_the_added_C": "Al at 1.98, Al at 1.99, Al at 2.23, Mg at 2.31 Å", "atoms_with_most_spin": [{"atom": "C106", "spin": 0.75}], "other_minima": [{"uncorrected_energy_over_this_in_hse06_ev": 0.41, "unpaired_electrons": 1}], "unpaired_electrons_tried_in_either_method": [1], "starts": {"HSE06": 2, "r²SCAN": 41}, "largest_force_ev_per_angstrom": 0.009, "relaxed_positions_of_atoms_that_moved_over_0.15_angstrom": {"Al3": [3.98, 1.38, 4.37], "Al7": [4.28, 3.7, 5.71], "Al8": [3.59, 8.51, 6.92], "Al10": [1.92, 0.98, 2.45], "Al11": [5.94, 4.6, 0.23], "Al14": [3.85, 10.39, 1.2], "Al15": [3.01, 3.98, 2.8], "Al16": [6.91, 5.79, 3.07], "Al18": [3.09, 5.7, 10.88], "Al20": [8.78, 4.66, 9.1], "Mg32": [3.22, 7.79, 2.19], "Mg35": [3.88, 6.31, 4.33], "Mg36": [9.06, 4.93, 5.83], "Mg37": [2.7, 8.76, 9.79], "Mg38": [4.83, 6.3, 7.94], "Mg39": [1.5, 9.36, 3.68], "Mg42": [0.78, 3.09, 1.13], "Mg43": [4.37, 3.01, 8.66], "O47": [4.45, 5.57, 9.76], "O48": [2.57, 7.68, 4.01], "O50": [4.75, 4.43, 7.25], "O51": [3.09, 4.56, 4.7], "O55": [7.59, 3.95, -0.17], "O57": [2.5, 2.72, 8.96], "O62": [7.74, 7.35, 2.86], "O65": [3.68, 5.64, 2.4], "O67": [2.37, 7.06, 0.6], "O70": [2.5, 9.64, 2.01], "O73": [3.25, 2.21, 5.77], "O78": [-0.05, 8.63, 1.58], "O81": [6.36, 5.49, 1.55], "O82": [2.41, 11.18, 4.15], "O86": [2.29, 7.35, 6.73], "O90": [5.77, 6.29, 4.23], "O94": [2.37, 4.1, 1.06], "O98": [4.13, 8.2, 8.59], "O101": [8.02, 4.61, 3.77], "O102": [4.82, 7.5, 6.2], "C106": [5.13, 8.56, 1.14]}}]}